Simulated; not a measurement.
{"formula": "Zr3TiS8", "space_group": "R-3m", "property": "lattice thermal conductivity", "of": {"temperature_K": 600}, "method": {"name": "the phonons' Boltzmann equation with three-phonon, four-phonon and isotope scattering, and wave-like tunnelling between branches, on forces from r²SCAN+rVV10", "program": "The DFT code, phono3py 4.13 and FourPhonon 1.3, with our own scripts for the force constants", "known_error": "In our tests near 300 K, some in PBEsol, crystals that were too anharmonic for this method or had imaginary modes came out at 0.3 to 4 times the measured value."}, "notes": ["Zr and Ti are ordered here on sites with like surroundings, over which a real sample may mix them at random. The conductivity is the ordered model's. Scattering by disorder is left out, so the disordered alloy's may be several times lower, above all where it mixes unlike masses.", "An element's sites are numbered in the order in which the structure lists them.", "Wavevectors q are in the reciprocal axes of the conventional cell."], "caution": "Some of these results are doubtful; see the notes after them.", "values": {"conductivity_W_per_m_K": null}, "structure": {"cell": {"a": 7.235, "c": 17.923}, "sites": [["Zr", "9d", 0.5, 0, 0.5], ["Ti", "3b", 0, 0, 0.5], ["S", "6c", 0, 0, 0.2482], ["S", "18h", 0.16, 0.84, 0.5792]], "relaxed_in": "r²SCAN+rVV10", "starting_structure": "a calculated one from the Alexandria database"}, "ground_state": {"method": "r²SCAN+rVV10", "program": "dft", "energy_above_hull_meV_per_atom": 26, "magnetic_order": "none"}, "notes_on_the_results": {"notes": ["The conductivity isn't settled, since at 600 K the calculated widths of its phonons are on average 12.4% of their frequencies, and we trust this perturbation theory only up to 8%. The fitted force constants give no imaginary phonon.", "The solution itself came to 2.58 W/(m K), as a mean over directions. That and the figures below may be far off, and count as no values. In our tests, crystals that were too anharmonic mostly came out at 0.4 to 0.9 times their measured conductivities, but CuI at 4 times. The force constants were fitted to the forces in 90 randomly displaced supercells, with Born charges found by perturbation theory with r²SCAN.", "By direction, the solution came to 3.38 W/(m K) in the plane of a and b, and 0.98 along c. Across weak bonds the value is the least sure: in three layered crystals, other random supercells moved it by 11 to 24%, and the ratio of the best direction to the worst by up to 37%.", "The heat capacity is 1.79 MJ/(m³ K). In displacements as large as classical thermal motion's, the cubic forces are 25% of the harmonic ones. The strongest bonds set that figure, which says little of a loosely held atom. Over all the modes, most of which carry little heat, the phonons' widths are on average 12.4% of their frequencies. Four-phonon collisions make 21% of the scattering of those that carry the heat.", "Half of the heat is carried by phonons below 39 cm⁻¹, and nine tenths below 130, in a spectrum that reaches 364. Half is carried by free paths of over 45 nm, in modes that hold 0.50% of the heat capacity. Half is carried by phonons that are faster than 3.7 km/s, and half by those that live longer than 10 ps. These medians follow whichever modes still carry the heat, so more scattering can raise them. Those figures are of the mean over directions. In the worst one, half of the heat is carried by modes that hold 0.09% of the heat capacity, and the carriers' velocities have a median component that way of 2.1 km/s, and their lifetimes a median of 22 ps. In the best, those are 0.33%, 3.5 km/s and 10 ps.", "By frequency, 54% of the heat is carried below 40 cm⁻¹, and from there, in steps of 20 cm⁻¹, the shares are 16, 7, 6, 5, 5, 3 and 2%, with 3% above 180. By branch, counted from the lowest at each wavevector, the first 6 carry 23, 23, 24, 2, 5 and 5%, and the other 30 together 17%.", "These are the 8 modes with the largest shares of the heat on this mesh of 729 wavevectors, each with its number of equivalent wavevectors, its frequency, speed and lifetime, and their joint share: branch 3 at q = (1/9, 0, 0), ×6, 37 cm⁻¹, 6.2 km/s, 18 ps, 6.6%; branch 3 at q = (1/9, 0, 1/3), ×6, 38 cm⁻¹, 6.0 km/s, 17 ps, 5.5%; branch 3 at q = (0, 1/9, 1/3), ×6, 38 cm⁻¹, 6.0 km/s, 16 ps, 5.2%; branch 2 at q = (1/9, 0, 0), ×6, 23 cm⁻¹, 3.7 km/s, 28 ps, 3.8%; branch 2 at q = (0, 1/9, 1/3), ×6, 24 cm⁻¹, 3.6 km/s, 25 ps, 3.0%; branch 2 at q = (1/9, 0, 1/3), ×6, 23 cm⁻¹, 3.5 km/s, 24 ps, 2.8%; branch 3 at q = (0, 1/9, 2/3), ×6, 41 cm⁻¹, 4.7 km/s, 13 ps, 2.2%; branch 3 at q = (1/9, 0, 2/3), ×6, 41 cm⁻¹, 4.7 km/s, 13 ps, 2.1%. The modes nearest Γ also stand for the longer waves that the mesh misses, so their shares, and those of the lowest frequencies, depend on the mesh. The four-phonon rates are sampled at random, so the lifetime and share of a mode that is scattered mostly that way can be far off.", "It would be 31% higher without four-phonon scattering, the same with one isotope of each element, and 2% lower by relaxation times, which treat every collision as resisting the flow. Tunnelling between modes gives 14% of it, or 0.37 W/(m K), which is left out of the shares of the heat above. Our own correction for the longest sound waves, which phono3py's mesh samples poorly, gives 11% of the conductivity. In grains of 100 nm, whose walls scatter every phonon, it is 1.91 W/(m K), or 74% as much. That includes 0.37 W/(m K) of tunnelling, which was calculated again with the walls' scattering added to the modes' widths. Of the heat in those grains, tunnelling aside, half is carried below 41 cm⁻¹ and nine tenths below 142, and the lowest three branches carry 59%. With tunnelling, the conductivity within such a grain is 2.52 W/(m K) along a, 2.52 along b and 0.69 along c. Tunnelling isn't calculated again for the mean values without four-phonon scattering and with one isotope of each element, but is held at 0.37 W/(m K).", "By the fitted force constants, the lowest optical mode at Γ is 57 cm⁻¹, moving the atoms mostly along c, with 81% of its kinetic energy on Zr and 14% on S; and the lowest mode of the waves that double the cell, at q = (0, 0, 3/2), is 19 cm⁻¹, moving the atoms mostly perpendicular to c, with 49% of its kinetic energy on Zr and 42% on S (32% on S2 and 11% on S1). Under 40 cm⁻¹ the fit can be off by tens of cm⁻¹, and can hide a weak instability. A mode can be low because its atoms are heavy, so these shares needn't show which atom is held most loosely.", "At 600 K its phonons are strongly damped. Heat then also shifts their frequencies, which is left out, and can change the value by a third or more.", "A separate calculation of its harmonic spectrum, by frozen waves, found no imaginary mode at its own wavevectors.", "The remaining notes are on the crystal's structure and ground state.", "The crystal's relaxation began in space group C2/m with 12 atoms in the primitive cell, and ended within 0.03 Å of the higher symmetry of space group R-3m.", "At its size, the gap in r²SCAN+rVV10 is typically 20 to 40% too narrow, by our tests, and can be under half the real one."]}, "run_times": {"this_property": ["Drawing of randomly displaced supercells: 2 s on 4 vCPUs (AMD EPYC).", "r²SCAN+rVV10 single point, 94 runs: from 7 s (36 atoms, 12 k-points) to 21 s (60 atoms, 2×2×2 k-mesh) on 16 vCPUs (AMD EPYC), summing to 21 min.", "r²SCAN DFPT permittivity and Born charges with their ground state (12 atoms, 100 k-points, 480-point k-mesh for the field's response in a reduced basis, 1,120-point k-mesh for the sum of the electric susceptibility): 7.2 min on 16 vCPUs (AMD EPYC).", "phono3py and FourPhonon, phonon Boltzmann transport with three-phonon scattering and randomly sampled four-phonon processes, after a fit of force constants to given forces (12 atoms, 729 three-phonon q-points): 3.0 min on 16 vCPUs (AMD EPYC).", "Together these used 8.4 vCPU-hours."]}}